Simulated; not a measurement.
{"formula": "KCuVBr5", "space_group": "C2/c", "property": "effective masses", "method": {"name": "r²SCAN+U+rVV10 without spin–orbit coupling or phonons, as the bare bands' conductivity masses, averaged over each edge's carriers at 300 K", "program": "The DFT code and BoltzTraP2 26.3.1", "known_error": "We have no test on magnets, whose masses depend strongly on the functional and the U."}, "notes": ["A carrier's mass is the harmonic mean over directions.", "The distance to the next band is the least at one k-point, among the states within 0.1 eV of the edge.", "A density-of-states mass is that of one band with both spins which would hold as many carriers.", "The moments are held in their order, which a real crystal may have lost at 300 K. Another order, even of nearly the same energy, can halve or double a heavy mass.", "These masses can depend strongly on the U, and with the same U two codes differed by a quarter in one of our tests. Real carriers in such a crystal may hop as small polarons, which are left out.", "The remaining notes are on the crystal's structure and ground state.", "r²SCAN binds monovalent Cu in halides too weakly against divalent Cu and the metal, by 0.3 to 0.5 eV for each Cu atom in our tests against measurement. So it makes the real CuCl, CuBr and CuI unstable, and halides with less Cu too stable.", "In our tests on five chlorides and bromides, the gap in r²SCAN with a U was up to 1.5 eV too narrow.", "r²SCAN+U+rVV10 can choose the wrong magnetic order, or give one to a crystal that really has none."], "caution": "Some of these results are doubtful; see the notes after them.", "structure": {"cell": {"a": 8.526, "b": 11.577, "c": 9.582, "beta": 110.4}, "sites": [["K", "4e", 0, 0.3574, 0.25], ["Cu", "4e", 0, 0.6821, 0.25], ["V", "4a", 0, 0, 0], ["Br", "4e", 0, 0.0807, 0.25], ["Br", "8f", 0.1127, 0.1976, 0.6028], ["Br", "8f", 0.1984, 0.427, 0.9524]], "relaxed_in": "r²SCAN+U+rVV10 (U = 1 eV on V)", "starting_structure": "a calculated one from the Alexandria database"}, "values": {"electron_mass_mₑ": 2.9, "electron_masses_by_direction_mₑ": {"along b": 1.7, "at 9° from [101]": 3.5, "at 16° from [10−1]": 6.2}, "electron_density_of_states_mass_mₑ": 1.6, "effective_density_of_conduction_states_at_300_K_per_cm3": 5e+19, "conduction_bottom_at": "Γ", "distance_to_the_next_conduction_band_of_its_spin_eV": 0.03, "distance_to_the_conduction_bottom_of_the_other_spin_eV": 1.85, "hole_mass_mₑ": 1.5, "hole_masses_by_direction_mₑ": {"along b": 1.2, "at 17° from the normal to the ab plane": 1.6, "at 17° from a": 1.9}, "hole_density_of_states_mass_mₑ": 0.74, "effective_density_of_valence_states_at_300_K_per_cm3": 1.6e+19, "valence_top_at": "Γ", "distance_to_the_next_valence_band_of_its_spin_eV": 0.07, "distance_to_the_valence_top_of_the_other_spin_eV": 0.24}, "ground_state": {"method": "r²SCAN+U+rVV10", "program": "dft", "energy_above_hull_meV_per_atom": 38, "magnetic_order": "ferromagnetic"}, "notes_on_the_results": {"notes": ["The gap of these bands, 0.15 eV, is well under HSE06's, 1.26, but HSE06 can overstate the gaps of such compounds, so either may be the nearer.", "The real crystal may be a metal, without these band edges."]}, "run_times": {"this_property": ["r²SCAN+U+rVV10 single point with band energies, 5 runs (16 atoms, 128 k-points, spin-polarised): from 47 s (bands at 39 k-points) to 1.8 min (bands at 320 k-points) on 16 vCPUs (Intel Xeon), summing to 6.3 min.", "BoltzTraP2, band interpolation and Boltzmann transport (16 atoms, 12 bands, 367 irreducible k-points): 6 s on 4 vCPUs (AMD EPYC).", "Together these used 1.7 vCPU-hours."]}}